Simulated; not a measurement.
{"formula": "CaSn3", "space_group": "Pm-3m", "property": "electron–phonon coupling and superconductivity", "method": {"name": "An attempt at harmonic phonons and their coupling to the electrons by linear response in r²SCAN, without spin–orbit coupling", "program": "dft", "known_error": "In our tests, several metals that have been made had an imaginary phonon in PBEsol, and of the 48 that didn't, three had one in r²SCAN."}, "notes": ["The remaining notes are on the crystal's structure and ground state.", "r²SCAN puts grey tin, the reference for Sn, about 0.1 eV per atom too far below white tin, the metal (against the real difference in Mehl et al., arXiv:2010.07168). So a metal's formation energy can be about 0.1 eV too high for each Sn atom, as our fit to measured intermetallics also finds, with a wide scatter. That changes its energy above the hull only where elemental Sn is a competing phase."], "caution": "The crystal's structure or ground state is in some doubt; see the notes after the results.", "structure": {"cell": {"a": 4.739}, "sites": [["Ca", "1a", 0, 0, 0], ["Sn", "3c", 0, 0.5, 0.5]], "relaxed_in": "r²SCAN", "starting_structure": "a measured one from the Crystallography Open Database"}, "values": {"electron_phonon_coupling_lambda": null, "superconducting_temperature_K": null}, "ground_state": {"method": "r²SCAN", "program": "dft", "energy_above_hull_meV_per_atom": 53, "magnetic_order": "none"}, "notes_on_the_results": {"notes": ["No value is given. In r²SCAN it has an imaginary harmonic phonon, of 5.9i meV at Γ. The crystal may distort, or be held by its atoms' own motion, or the functional may be wrong. Over the three modes of that frequency, Sn has 79% of the atoms' mean square displacement and Ca 21%. Of the mean square motion between Sn and its nearest neighbours (Ca and Sn), 38% is along the bonds and the rest across them. The run stops at the first phonon past about 2.5i meV, so any that it hadn't reached may be more strongly imaginary.", "The remaining notes are on the crystal's structure and ground state.", "Learned potentials relaxed some other structures of this formula and put them higher, and DFT didn't calculate them, so one may still be lower."]}, "run_times": {"this_property": ["r²SCAN single point (4 atoms, 5×5×5 k-mesh): 3 s on 4 vCPUs (AMD EPYC 9R45).", "r²SCAN relaxation, 2 runs (4 atoms, 4 steps): 7 s (500 k-points) and 9 s (2,048 k-points) on 4 vCPUs.", "r²SCAN DFPT electron–phonon coupling with its ground state, Boltzmann resistivity and Eliashberg equations, stopped early after an imaginary phonon (4 atoms, 9×9×9 k-mesh, 3×3×3 q-mesh): 52 s on 16 vCPUs (AMD EPYC).", "Together these used 15 vCPU-minutes."]}}